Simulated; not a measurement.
{"formula": "SrRh2", "space_group": "P6_3/mmc", "property": "plasma frequency and Fermi velocity", "method": {"name": "r²SCAN", "program": "The DFT code and BoltzTraP2 26.3.1", "known_error": "In our tests on 28 metals, its plasma frequencies missed the measured ones by 13% in the median and were mostly too high, most of all in the magnets Fe and FeSn, at 1.7 and 2.6 times the measured."}, "notes": ["BoltzTraP2 interpolated the bands from 488 irreducible k-points. The sums over the Fermi surface are at 300 K, without spin–orbit coupling. The plasma frequency is Drude's, unscreened. All electrons are taken to have one mean free path λ, which isn't calculated. Correlations that make electrons heavier are left out."], "values": {"plasma_frequency_eV": 4.01, "rms_fermi_velocity_1e5_m_per_s": 4.16, "resistivity_times_mean_free_path_1e-16_ohm_m2": 13.7, "lowest_plasma_frequency_eV": 3.11, "highest_plasma_frequency_eV": 4.4, "resistivity_times_mean_free_path_along_best_axis_1e-16_ohm_m2": 12.1, "resistivity_times_mean_free_path_along_worst_axis_1e-16_ohm_m2": 18.5}, "structure": {"cell": {"a": 5.416, "c": 8.947}, "sites": [["Sr", "4f", "1/3", "2/3", 0.0679], ["Rh", "2a", 0, 0, 0], ["Rh", "6h", 0.8324, 0.6648, 0.25]], "relaxed_in": "r²SCAN", "starting_structure": "a calculated one from the Alexandria database"}, "ground_state": {"method": "r²SCAN", "program": "dft", "energy_above_hull_meV_per_atom": 12, "magnetic_order": "none"}, "notes_on_the_results": {"notes": ["The plasma frequency is 4.40 eV in the ab plane and 3.11 along c, with a root mean square of 4.01. On their own k-mesh, these sums have 0.67 states per eV and atom at the Fermi level.", "The resistivity times λ is 12.1 × 10⁻¹⁶ Ω m² in the ab plane and 18.5 along c, with a harmonic mean of 13.7.", "The remaining notes are on the crystal's structure and ground state.", "The crystal lies 12 meV per atom above another structure of this formula, a measured one (COD 1523824) in space group Fd-3m."]}, "run_times": {"this_property": ["r²SCAN single point with band energies (12 atoms, 320 k-points, bands at 48 k-points): 23 s on 4 vCPUs (AMD EPYC).", "r²SCAN single point with band energies, 6 runs (12 atoms, 320 k-points): from 7 s (bands at 95 k-points) to 29 s (bands at 320 k-points) on 16 vCPUs, summing to 97 s.", "BoltzTraP2, band interpolation and Boltzmann transport, 4 runs (12 atoms, 10 bands): from 4 s (198 irreducible k-points) to 8 s (488 irreducible k-points) on 4 vCPUs, summing to 22 s.", "Together these used 29 vCPU-minutes."]}}